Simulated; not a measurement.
{"property": "core-level binding energies and their shifts (XPS)", "surface": "amorphous Al₂O₃ with 7.2 OH per nm²", "species": "TiI4 (titanium tetraiodide), adsorbed whole. Its Ti is bonded to 2 O of the surface. It accepts 4 hydrogen bonds. Within the slab 2 O–H bonds opened and 2 O–H bonds formed.", "structure_from": "r²SCAN+rVV10 in our DFT code relaxed it, after a search with a learned potential. It's the lowest structure found in which the adsorbate stays whole, and its reactions, which may lead lower, weren't searched for. In that functional it lies at -1.71 eV from the clean slab and the free adsorbate.", "series": ["Core levels after adsorption of compounds of Ti on amorphous Al₂O₃ with 7.2 OH per nm², changing the ligands", "Core levels after adsorption of the compounds MI4 on amorphous Al₂O₃ with 7.2 OH per nm², changing the central atom M", "Core levels after adsorption of TiI4 on hydroxylated amorphous oxides, changing the oxide"], "slab": "The slab was cut from a glass that the learned potential PET-MAD-S 1.6 quenched from the melt, and that r²SCAN+rVV10 relaxed to zero stress. Its lower part is held, and carries three split water molecules. That potential placed the water, and annealed the slab, and r²SCAN+rVV10 then chose among several forms. Here its cell has 36 Al, 61 O, 14 H, Ti and 4 I in all, on 1.11 nm², which makes 0.90 of the added species per nm². This is one patch of 1.1 nm² of one glass, whose sites differ from each other and from other patches'. The clean face is metastable, as a rearranged form of a slab of 111 atoms lies about 1.0 eV lower in r²SCAN+rVV10.", "definition": "A binding energy is the energy that takes one electron out of that atom's core shell, with the other electrons relaxed and the nuclei held, as in the main line of an X-ray photoelectron spectrum (XPS). It counts from the clean face's vacuum level, with the substrate's own lines held where they are on the clean face, as spectra are aligned in practice. A measured spectrum counts from the sample's Fermi level, and so lies several eV lower, so it's the distances between the lines here, the substrate's included, that compare with one. A shift is this line less the other, so that a positive one is a higher binding energy. Its initial-state part is the change in the depth of the shell's Kohn–Sham level without a hole, and its final-state part is the rest, which is negative where the hole is better screened. Satellites, multiplets and vibrations are left out.", "method": "Plane-wave PAW DFT in VASP 6.6.1, in r²SCAN, HSE06 and PBEsol, all on that one structure, with a cutoff of 450 eV, real-space projectors, Gaussian smearing of 0.05 eV, the Γ point, and the Coulomb kernel cut off across the vacuum. The PAW files are Al_GW, O, H, Ti_sv and I. Each energy is the difference of two self-consistent total energies, with and without the hole (ΔSCF). The hole is spherical and has no spin, and the rest of the core is frozen. The runs have no spin. The electron leaves the slab. Our own classical correction turns the thin slab, with a hole in every cell, into a thick solid with one hole. It treats the hole as a charge in a layered dielectric (after Komsa and Pasquarello, Phys. Rev. Lett. 110, 095505, 2013), whose permittivity is the slab's own answer to a field in r²SCAN. With a hole the bands' fillings are held, with few or no empty bands, so VASP's warnings of too few bands and of their order are expected. The energy is minimised until a step gains under 3 meV, or for at most 16 steps (twice, if those still gain over 30), in PBEsol from the ground state's orbitals, and then in each other functional from the last one's. That aims at the state which grows out of the ground state, though where the hole pulls an empty level down, electrons can drift into it. Charges are Bader's, from critic2, and count the hole's own. They're only a rough guide to a shift, since a hole makes its atom's basin swell, and the border between two atoms of one element moves easily. So a species' gain of Bader electrons overstates what the hole draws from the slab, most of all where its atom is bonded to the surface. A bond here is a distance within about 0.4 Å of the sum of two covalent radii.", "scale": "The calculation gives only differences, so each functional is made to match one measured line of each element, which no shift depends on: Ti 2p3/2 at 453.8 eV from the Fermi level in titanium (as given by the X-Ray Data Booklet), with HSE06 made to match r²SCAN on TiCl4 gas instead; I 3d5/2 at 627.56 eV in HI gas (as given by Beach, 1985); O 1s at 539.9 eV in H2O gas (as given by Ozaki et al., 2016); Al 2p3/2 at 72.7 eV from the Fermi level in aluminium (as given by Preobrajenski et al., 2021), with HSE06 made to match r²SCAN on AlCl3 gas instead. ", "known_errors": "Our lab check was on OH, water and small molecules on oxides, half of them on TiO₂. r²SCAN missed 14 measured shifts between two lines of one element in one sample by 0.30 eV on average, or 11% of their mean size (HSE06 by 0.31 eV and PBEsol by 0.29 eV), and by 1.1 at most, and had the right sign in 14 of the 14 of 0.2 eV or more. It missed 4 distances between lines of unlike elements by 0.34 eV on average, or 0.16% (HSE06 by 0.26 eV and PBEsol by 0.53 eV), and by 0.5 at most. That met our own marks. It had no case like this one, with such a species on this sort of substrate, so these values' errors may be larger. A transition metal's own line in a compound is less sure: r²SCAN missed 6 measured shifts of Ti, Cr, Fe and Co between gases by 0.45 eV on average, or 18% (HSE06 by 0.30 eV). The scale of Ti and Al is set in a metallic crystal, and carries over to other materials less well. On such scales r²SCAN's binding energies of gases were off from measurements by -0.1 to +0.1 eV for Sn, -1.2 to -0.3 eV for Ti, -1.1 to -0.3 eV for Cr, +0.3 to +0.4 eV for Fe and +0.2 to +0.9 eV for Co (at most 0.3%), and no other element was tested. A distance between such a line and another element's has that error too, and shifts between like compounds should be surer. On the molecules by which we chose the PAW files, r²SCAN's shifts differed on average from those of all-electron PySCF, whose whole core relaxes, by 0.09 eV for Ti (3%; 3 molecules; 0.10 eV in the final-state part alone), 0.05 eV for I (1%; 3 molecules; 0.32 eV in the final-state part alone), 0.03 eV for O (2%; 8 molecules; 0.05 eV in the final-state part alone) and 0.15 eV for Al (6%; 6 molecules; 0.09 eV in the final-state part alone). In tests on a few insulators and semiconductors, a line moved by 0.03 eV on average and 0.16 at most with the holes twice as far apart, at the same coverage (21 holes, in PBEsol); by 0.03 eV on average and 0.10 at most with a thicker slab (9 holes, in PBEsol); by 0.01 eV on average and 0.08 at most with a finer k-mesh (15 holes, in PBEsol); by 0.03 eV on average and 0.13 at most with a cutoff of 600 eV and exact projectors (9 holes, in r²SCAN). Between our thin slabs of one compound, the distance of the substrate's own lines from each other varies by up to about 0.4 eV (0.7 in SrTiO₃). No shift of a surface species from a free molecule was checked against measurements, and such a one also has the error of the face's vacuum level. The lines are for this coverage, and include the field of the species in the other cells. In three PBEsol tests outside metals, a quarter of the coverage moved a line by 0.14 to 0.37 eV, or 14 to 27% of the species' change to the vacuum level. A line also depends on its structure: bonds 0.02 Å shorter moved one molecule's Hf 4f by 0.22 eV.", "doubts_on_the_structure": ["It counts as whole, but has 1 I–Ti bond stretched by over 18%, and so has gone part of the way to a reaction."], "not_calculated": "The lines of 1 further sort of atom in or beside the species.", "substrate": {"about": "Its own lines are of a hole on one atom near the clean slab's middle, which is only 5 Å under its outermost atoms, moved by their initial-state shifts to the mean of that element's atoms there.", "binding_energy_eV": {"Al 2p3/2": {"r²SCAN": 79.2, "HSE06": 79.16, "PBEsol": 78.93}, "O 1s": {"r²SCAN": 536.03, "HSE06": 535.99, "PBEsol": 536.04}}, "standard_deviation_of_those_atoms'_levels_in_r²SCAN_eV": {"Al": 0.38, "O": 0.44}, "electronic_permittivity_in_the_slab's_middle_in_r²SCAN": 2.8, "change_of_the_vacuum_level_from_the_clean_face's_in_r²SCAN_eV": 1.26}, "lines": [{"line": "Ti 2p3/2", "atom": "Ti1", "which_is": "Ti in TiI4, bonded to 4 I, and to 2 O of the surface", "atoms_like_it_with_itself": 1, "bond_lengths_ang": {"I": [2.64, 2.71, 2.74, 3.0], "surface O": [1.97, 2.04]}, "height_over_the_clean_face's_outermost_heavy_atom_ang": 0.2, "binding_energy_eV": {"r²SCAN": 462.05, "HSE06": 462.07, "PBEsol": 461.67}, "shifts": [{"from": "free TiI4's Ti bonded to 4 I", "eV": {"r²SCAN": -1.1, "HSE06": -1.01, "PBEsol": -1.15}, "initial-state_part_in_r²SCAN_eV": -0.23, "final-state_part_in_r²SCAN_eV": -0.87}], "in_r²SCAN": {"bader_charge_without_and_with_the_hole_e": [1.92, 1.59], "species'_gain_of_bader_electrons_with_the_hole": 0.36, "correction_for_the_hole's_images_already_included_eV": 3.08}}, {"line": "I 3d5/2", "atom": "I2", "which_is": "I in TiI4, bonded to Ti", "atoms_like_it_with_itself": 1, "bond_lengths_ang": {"Ti": [2.74]}, "height_over_the_clean_face's_outermost_heavy_atom_ang": 2.4, "binding_energy_eV": {"r²SCAN": 623.35, "HSE06": 623.41, "PBEsol": 623.43}, "shifts": [{"from": "free TiI4's I bonded to Ti", "eV": {"r²SCAN": -2.8, "HSE06": -2.79, "PBEsol": -2.74}, "initial-state_part_in_r²SCAN_eV": -1.96, "final-state_part_in_r²SCAN_eV": -0.84}], "in_r²SCAN": {"bader_charge_without_and_with_the_hole_e": [-0.48, 0.1], "species'_gain_of_bader_electrons_with_the_hole": 0.21, "correction_for_the_hole's_images_already_included_eV": 3.14}}, {"line": "I 3d5/2", "atom": "I3", "which_is": "I in TiI4, bonded to Ti", "atoms_like_it_with_itself": 3, "bond_lengths_ang": {"Ti": [2.64]}, "hydrogen_bonds": ["accepted from O, 2.47 Å from the H"], "height_over_the_clean_face's_outermost_heavy_atom_ang": 1.9, "binding_energy_eV": {"r²SCAN": 623.88, "HSE06": 623.93, "PBEsol": 623.93}, "shifts": [{"from": "free TiI4's I bonded to Ti", "eV": {"r²SCAN": -2.27, "HSE06": -2.27, "PBEsol": -2.24}, "initial-state_part_in_r²SCAN_eV": -1.43, "final-state_part_in_r²SCAN_eV": -0.84}], "in_r²SCAN": {"bader_charge_without_and_with_the_hole_e": [-0.45, 0.11], "species'_gain_of_bader_electrons_with_the_hole": 0.22, "range_of_the_like_atoms'_initial-state_shifts_from_this_one_eV": [-0.14, 0.06], "correction_for_the_hole's_images_already_included_eV": 3.11}}, {"line": "O 1s", "atom": "O4", "which_is": "surface O bonded to 2 Al, and to Ti of the species", "atoms_like_it_with_itself": 1, "bond_lengths_ang": {"Al": [1.86, 1.89], "species Ti": [2.04]}, "height_over_the_clean_face's_outermost_heavy_atom_ang": -1.7, "binding_energy_eV": {"r²SCAN": 535.47, "HSE06": 535.46, "PBEsol": 535.51}, "shifts": [{"from": "the substrate's own line", "eV": {"r²SCAN": -0.56, "HSE06": -0.53, "PBEsol": -0.53}, "initial-state_part_in_r²SCAN_eV": 0.32, "final-state_part_in_r²SCAN_eV": -0.88}], "in_r²SCAN": {"bader_charge_without_and_with_the_hole_e": [-1.5, -0.9], "correction_for_the_hole's_images_already_included_eV": 2.92}}, {"line": "O 1s", "atom": "O5", "which_is": "surface O bonded to H and 2 Al", "atoms_like_it_with_itself": 1, "bond_lengths_ang": {"H": [1.01], "Al": [1.78, 1.79]}, "hydrogen_bonds": ["donated to O, 1.65 Å from the H"], "height_over_the_clean_face's_outermost_heavy_atom_ang": -2.5, "binding_energy_eV": {"r²SCAN": 537.8, "HSE06": 537.8, "PBEsol": 537.7}, "shifts": [{"from": "the substrate's own line", "eV": {"r²SCAN": 1.77, "HSE06": 1.81, "PBEsol": 1.66}, "initial-state_part_in_r²SCAN_eV": 1.36, "final-state_part_in_r²SCAN_eV": 0.41}], "in_r²SCAN": {"bader_charge_without_and_with_the_hole_e": [-1.59, -0.94], "correction_for_the_hole's_images_already_included_eV": 2.85}}, {"line": "O 1s", "atom": "O6", "which_is": "surface O bonded to H and Al, and to Ti of the species", "atoms_like_it_with_itself": 1, "bond_lengths_ang": {"H": [0.96], "Al": [1.83], "species Ti": [1.97]}, "height_over_the_clean_face's_outermost_heavy_atom_ang": -0.7, "binding_energy_eV": {"r²SCAN": 536.65, "HSE06": 536.67, "PBEsol": 536.64}, "shifts": [{"from": "the substrate's own line", "eV": {"r²SCAN": 0.62, "HSE06": 0.68, "PBEsol": 0.6}, "initial-state_part_in_r²SCAN_eV": 0.82, "final-state_part_in_r²SCAN_eV": -0.2}], "in_r²SCAN": {"bader_charge_without_and_with_the_hole_e": [-1.36, -0.93], "correction_for_the_hole's_images_already_included_eV": 2.99}}, {"line": "O 1s", "atom": "O7", "which_is": "surface O bonded to 3 Al", "atoms_like_it_with_itself": 1, "bond_lengths_ang": {"Al": [1.8, 1.81, 1.92]}, "hydrogen_bonds": ["accepted from O, 1.65 Å from the H"], "height_over_the_clean_face's_outermost_heavy_atom_ang": -2.9, "binding_energy_eV": {"r²SCAN": 535.95, "HSE06": 535.92, "PBEsol": 536.0}, "shifts": [{"from": "the substrate's own line", "eV": {"r²SCAN": -0.08, "HSE06": -0.07, "PBEsol": -0.04}, "initial-state_part_in_r²SCAN_eV": -0.04, "final-state_part_in_r²SCAN_eV": -0.04}], "in_r²SCAN": {"bader_charge_without_and_with_the_hole_e": [-1.64, -0.94], "correction_for_the_hole's_images_already_included_eV": 2.85}}], "agreement_of_the_functionals": {"shifts_whose_sign_they_agree_on": 6, "shifts_whose_sign_they_disagree_on": 0, "other_shifts_within_0.1_eV_of_zero_in_one_or_more": 1, "their_mean_span": "0.08 eV, or 6% of the shifts' mean size"}, "clean_face's_top_atoms'_binding_energies_in_r²SCAN_eV": ["O bonded to H and 2 Al, 1.3 Å deep: 537.32", "O bonded to H and 2 Al, 2.4 Å deep: 537.54", "O bonded to H and Al, 0.0 Å deep: 536.31", "O bonded to H and Al, 0.5 Å deep: 537.19", "O bonded to H and 3 Al, 2.9 Å deep: 537.35", "O bonded to 3 Al, 2.8 Å deep: 535.97", "O bonded to 3 Al, 2.8 Å deep: 536.76", "O bonded to 2 Al, 2.5 Å deep: 535.84"], "structure": {"about": "In Å, with z along the outward normal. The atoms with lines are numbered, and the rest of the species and the slab's nearest atoms follow.", "cell_ang": [[10.363, 0.0, 0.0], [-0.074, 10.699, 0.0], [0.0, 0.0, 24.0]], "atoms": ["Ti1 0.00 0.00 0.00", "I2 1.70 0.35 2.12", "I3 -2.03 0.12 1.69", "O4 -0.46 -0.05 -1.99", "O5 0.92 -4.35 -2.77", "O6 1.71 0.29 -0.92", "O7 -1.51 -5.15 -3.18", "I -0.01 2.99 -0.25", "I 0.19 -2.69 0.22", "H 2.49 0.55 -0.43", "H -0.01 -4.71 -2.66", "Al 1.82 -5.50 -3.78", "Al 0.62 -2.64 -3.21", "Al -2.28 -3.60 -3.70", "Al -1.28 -6.83 -3.81", "Al 1.23 0.29 -2.68", "Al -1.90 -0.88 -2.90", "Al -2.98 -5.51 -1.99", "H -1.51 -6.02 -0.05", "O -2.68 -7.20 -2.63", "H 1.67 2.51 -1.96", "H -3.30 1.45 0.03", "O -3.37 -3.81 -2.19", "O 1.88 -1.48 -2.75", "O 2.01 2.06 -2.76", "H -1.72 -4.44 -0.16", "O -1.08 -2.48 -2.97", "O 0.60 -6.59 -4.29", "O 2.84 -4.46 -4.75", "O -2.29 -6.76 -5.33", "O 0.81 -2.42 -4.97", "O -1.32 -0.55 -4.74", "O -2.15 -5.31 -0.32"]}, "run_times": ["the ground state of a slab in VASP, in PBEsol and then r²SCAN and then HSE06, with its answer to a field (116 atoms): 913 s on 16 vCPUs (Intel Xeon).", "a core hole of a slab in VASP, in PBEsol and then r²SCAN and then HSE06, 7 runs (116 atoms): 294 to 942 s each on 16 vCPUs (AMD EPYC, Intel Xeon)."]}